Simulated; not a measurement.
{"formula": "BaZrAs2", "space_group": "R-3m", "property": "optical response and colour of a metal", "method": {"name": "r²SCAN+rVV10", "program": "dft", "known_error": "In our tests on 21 metals, its reflectance near 633 nm missed the measured one by 4 percentage points in the median, but by 19 to 28 in copper, TiN and AuAl₂, and in an earlier test by 38 in VN."}, "notes": ["The spectrum is that of independent particles, without local fields or spin–orbit coupling. The free electrons' damping isn't calculated, but taken as 0.1 eV. The transitions between bands are smeared by 0.1 eV, and their lifetimes, which would smooth peaks and dips, are left out.", "A reflectance is a flat surface's at normal incidence, and the colour is that of its mirror reflection in daylight. They and ε are means over polarisations. The film is free-standing and has that mean ε, and the sunlight is AM1.5G. The sphere is far smaller than the wavelength, and a value for a range is a mean over photon energy. The dip is the lowest clear local minimum from 390 to 750 nm, and its place is only rough.", "The lowest plasmon is taken as the first energy at which ε₁ rises through zero with an ε₂ under 2, or under 5 if that zero is sharp. The strongest peak of energy loss can lie far higher. Over 8 eV ε₁ often grazes zero, so the plasmon can be many eV wide, and another zero could have counted. Its energy hasn't been tested against measurement."], "structure": {"cell": {"a": 4.084, "c": 22.149}, "sites": [["Ba", "3a", 0, 0, 0], ["Zr", "3b", 0, 0, 0.5], ["As", "6c", 0, 0, 0.2334]], "relaxed_in": "r²SCAN+rVV10", "starting_structure": "a calculated one from the Alexandria database"}, "values": {"unscreened_plasma_energy_of_free_electrons_eV": 1.96, "least_unscreened_plasma_energy_over_polarisations_eV": 1.8, "polarisation_of_plasmon_and_onset": "across c", "lowest_plasmon_eV": 11.13, "interband_onset_eV": null, "reflectance_percent": {"450 nm": 29, "550 nm": 35, "633 nm": 40, "650 nm": 41}, "permittivity_at_633_nm": {"ε1": 3.5, "ε2": 12}, "dip_in_reflectance": {"wavelength_nm": 480, "reflectance_percent": 27}, "interband_ε2": {"0.5 eV": 3.1, "0.75 eV": 7.0, "1 eV": 17, "1.25 eV": 19, "1.5 eV": 16, "2 eV": 12, "3 eV": 8.6, "5 eV": 9.9}, "colour_CIELAB": {"L*": 66, "a*": 6, "b*": 9, "C*": 11}, "sunlight_absorbed_by_an_opaque_piece_percent": 60, "daylight_through_a_10_nm_film_percent": 46, "width_of_hyperbolic_range_eV": 0.0, "absorption_of_a_small_sphere_in_water_um2_per_um3": {"400 to 700 nm": 14, "700 to 1350 nm": 5.7}, "mean_interband_ε2_from_800_to_2500_nm": 13}, "ground_state": {"method": "r²SCAN+rVV10", "program": "dft", "energy_above_hull_meV_per_atom": 0, "magnetic_order": "none"}, "notes_on_the_results": {"notes": ["The free electrons' plasma energy is 1.96 eV (2.0 across c and 1.8 along c). The plasmon is given for light polarised across c, where the crystal conducts best. That polarisation's ε₁ first rises through zero at 0.45 eV, but with an ε₂ of 7.6 that is too damped to count as a plasmon. The lowest zero that is sharp, or has little loss, is the plasmon at 11.13 eV.", "Up to 8 eV, the mean ε₂ of the transitions between bands has local peaks of 19 at 1.2 eV and 11 at 4.4 eV. For light polarised across c, the ε₂ of the transitions between bands is already over 1 at 0.3 eV, the lowest energy that is looked at, so no onset is given. A clear window, in which it stays under 1 just above the plasmon, is looked for only where the plasmon lies under 5 eV.", "At 633 nm, by axis, ε is 2.2 + 15i across c and 6.0 + 6.7i along c. Depending on the polarisation, it reflects 46% across c and 29% along c, a contrast of 17 points.", "Between 0.5 and 5 eV, a small sphere of it in water absorbs with its most prominent peak at 2.28 eV, where its cross-section for each volume is 19 μm² per μm³ and ε is 1.1 + 8.1i for the polarisation that absorbs most. By 5 eV that cross-section has risen further, to 46. The sphere's plasmon needs ε₁ near −3.5 and a small ε₂.", "From 5.43 eV to 6.32 eV, ε₁ is negative for one polarisation and positive for another, and that is the widest of several such stretches. But to count as hyperbolic it has to be larger in size than ε₂ in both, and no such range is 0.05 eV wide. Within that stretch it comes nearest at 5.92 eV, where ε is −2.5 + 5.5i across c and 3.3 + 7.6i along c."]}, "run_times": {"this_property": ["r²SCAN+rVV10 single point with independent-particle optics (4 atoms, 578 k-points, 289-point k-mesh for the optics, 67 bands, k·p interpolation between the k-points): 39 s on 4 vCPUs (AMD EPYC)."]}}